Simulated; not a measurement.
{"formula": "ZrTi2Pt9", "space_group": "P4/mmm", "property": "plasma frequency and Fermi velocity", "method": {"name": "r²SCAN", "program": "The DFT code and BoltzTraP2 26.3.1", "known_error": "In our tests on 28 metals, its plasma frequencies missed the measured ones by 13% in the median and were mostly too high, most of all in the magnets Fe and FeSn, at 1.7 and 2.6 times the measured."}, "notes": ["BoltzTraP2 interpolated the bands from 4800 irreducible k-points. The sums over the Fermi surface are at 300 K, without spin–orbit coupling. The plasma frequency is Drude's, unscreened. All electrons are taken to have one mean free path λ, which isn't calculated. Correlations that make electrons heavier are left out."], "values": {"plasma_frequency_eV": 2.03, "rms_fermi_velocity_1e5_m_per_s": 3.97, "resistivity_times_mean_free_path_1e-16_ohm_m2": 57.1, "lowest_plasma_frequency_eV": 1.71, "highest_plasma_frequency_eV": 2.17, "resistivity_times_mean_free_path_along_best_axis_1e-16_ohm_m2": 55.9, "resistivity_times_mean_free_path_along_worst_axis_1e-16_ohm_m2": 59.6}, "structure": {"cell": {"a": 3.956, "c": 11.864}, "sites": [["Zr", "1a", 0, 0, 0], ["Ti", "2g", 0, 0, 0.3361], ["Pt", "1c", 0.5, 0.5, 0], ["Pt", "2e", 0, 0.5, 0.5], ["Pt", "2h", 0.5, 0.5, 0.3363], ["Pt", "4i", 0, 0.5, 0.1728]], "relaxed_in": "r²SCAN", "starting_structure": "a calculated one from the Alexandria database"}, "ground_state": {"method": "r²SCAN", "program": "dft", "energy_above_hull_meV_per_atom": 12, "magnetic_order": "none"}, "notes_on_the_results": {"notes": ["The plasma frequency is 2.17 eV in the ab plane and 1.71 along c, with a root mean square of 2.03. On their own k-mesh, these sums have 0.15 states per eV and atom at the Fermi level.", "The resistivity times λ is 55.9 × 10⁻¹⁶ Ω m² in the ab plane and 59.6 along c, with a harmonic mean of 57.1."]}, "run_times": {"this_property": ["r²SCAN single point with band energies (12 atoms, 256 k-points, bands at 56 k-points): 23 s on 4 vCPUs (AMD EPYC).", "r²SCAN single point with band energies, 17 runs (12 atoms, 256 k-points): from 12 s (bands at 126 k-points) to 43 s (bands at 300 k-points) on 16 vCPUs, summing to 7.1 min.", "BoltzTraP2, band interpolation and Boltzmann transport, 5 runs (12 atoms): from 6 s (11 bands, 56 irreducible k-points) to 35 s (12 bands, 1,800 irreducible k-points) on 4 vCPUs (Intel Xeon), summing to 70 s.", "BoltzTraP2, band interpolation and Boltzmann transport (12 atoms, 12 bands, 4,800 irreducible k-points): 1.7 min on 32 vCPUs (Intel Xeon).", "Together these used 2.9 vCPU-hours."]}}